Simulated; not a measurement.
{"subject": "Diffusion of one In adatom on Ag(100)", "series": ["Adatoms on Ag(100), in which the adatom changes", "In adatoms on metals' fcc (100) faces, in which the substrate's metal changes"], "substrate": "The cell has Ag₈₀ and one adatom, in 11.53 × 11.53 Å at 90°, and is 23.7 Å high. It was cut from the fcc crystal (a = 4.077 Å in r²SCAN+rVV10), with close-packed rows along x, and its lowest 32 atoms are held. The clean slab was relaxed in each semilocal method, also from one random shake, which found nothing lower by over 0.02 eV. No other reconstruction was tried, whatever the real face does.", "method": {"r²SCAN+rVV10": "Plane-wave PAW in the DFT code, with a cutoff of 450 eV (the middle of a smooth one), 3 × 3 k-points centred on Γ, Gaussian smearing of 0.15 eV extrapolated to zero, and a dipole correction. Sites and saddles were run without spin, unless a test of each found a lower magnetic state. Each site and saddle is converged to 0.03 eV/Å on DFT's own forces, and each saddle's DFT curvature along its path is negative or nearly zero, unless a doubt says otherwise. Forces had an SCF tolerance of 1e-6 eV an atom, which is looser than the default. Each energy had the default, and the program's search for lower electronic states.", "PBEsol": "Converged in the same way at its own lattice constant (-0.6%), with a cutoff of 420 eV. Its points began at r²SCAN+rVV10's, and it had no search of its own for other sites or paths.", "RPBE": "Converged in the same way at its own lattice constant (+3.3%), with a cutoff of 420 eV. Its points began at r²SCAN+rVV10's, and it had no search of its own for other sites or paths.", "search": "The learned potential PET-MAD-S v1.6.0, corrected to this case's 15 r²SCAN+rVV10 points, proposed the structures. From 4 unlike places it found 1 site and traced 1 path between sites, and 2 exchanges with one surface atom, of which DFT followed the lowest if it came within about 0.6 eV of the hops. Every energy here is DFT's, but which sites a saddle joins, and the stability of each point in other directions, rest on that corrected potential.", "left_out": "The energies have no zero-point or thermal part, and no spin–orbit coupling. The cell is neutral, and the surface has no defects but those named."}, "known_errors": ["Against 87 measured barriers on flat faces, mostly of metals, r²SCAN+rVV10's median error is 26% (0.08 eV), more often too high than too low, which misses our mark of 20%. Between cases that share an adatom or a substrate and differ by over 0.1 eV, it has the right order in 169 of 186 pairs, with a mean error of 47% of the mean difference. The measurements have errors too, and those of different laboratories sometimes differ severalfold. On the 67 that all three have, the median errors are 25% in r²SCAN+rVV10, 26% in PBEsol and 19% in RPBE.", "Against 26 measured adsorption energies of metal atoms, nearly all on metals, r²SCAN+rVV10's median error is 26% (0.53 eV; always guessing the measured median gives 15%), and it binds too strongly in 21. That misses our mark of 10%.", "A harder search from other starts, begun on another potential, was made for 24 random cases of this sort. It changed none of 31 barriers by over 0.03 eV, and 2 more had a value in only one of the searches. Rearranged structures are only met by chance, and it met one over 0.1 eV below the usual search's lowest in 1 of those cases. In one its lowest site was 1.6 eV (20%) higher.", "In 15 random cases on flat metals, two more layers with a finer k-mesh and more vacuum changed barriers by a mean of 0.01 eV (2% of their mean size) and at most 0.03 eV, and adsorption energies by a mean of 0.04 eV (1% or less of their mean size) and at most 0.14 eV. In 1 case the larger cell gave no barrier. In one more the two cells' lowest sites were unlike structures, 2.8 eV apart.", "In 11 random cases on flat metals, a wider cell changed barriers by a mean of 0.01 eV (3% of their mean size) and at most 0.07 eV, and adsorption energies by a mean of 0.04 eV (1% of their mean size) and at most 0.11 eV. In one more the two cells' lowest sites were unlike structures, 1.1 eV apart."], "meanings": "An adsorption energy is from the clean slab and the free atom, and is negative where the atom binds. A barrier for hopping is the highest saddle on the lowest route that was found from the adatom's lowest site to a copy of it, less that site's energy. A structure counts as rearranged, and not as a site, if an atom of the slab has left its place, or if the adatom lies over 2 Å below where it would touch the slab from above (by covalent radii). In an exchange the adatom takes a surface atom's place, and that atom becomes the adatom. Its barrier also counts from the lowest site.", "energies_eV": {"barrier for hopping, in the easiest direction": {"r²SCAN+rVV10": 0.338, "PBEsol": 0.353}, "barrier for exchange with a surface atom": {"r²SCAN+rVV10": 0.598, "PBEsol": 0.633, "RPBE": 0.431}, "adsorption energy": {"r²SCAN+rVV10": -2.773, "PBEsol": -2.846, "RPBE": -1.995}}, "agreement_between_methods": ["The barrier for hopping spans 0.131 eV among these 3 methods, or 43% of their mean size.", "The adsorption energy spans 0.851 eV among these 3 methods, or 34% of their mean size.", "Of the easiest hop and exchange, the easiest hop is lower in r²SCAN+rVV10, PBEsol and RPBE.", "They agree on the sign of each energy that more than one of them gives."], "rates_per_second": {"about": "At 25, 100, 250 and 400 °C, for crossing one copy of that saddle from the site that its barrier counts from, by transition-state theory with no tunnelling or recrossing. Every method takes r²SCAN+rVV10's prefactors, which treat the adatom alone, on a held slab, as a quantum harmonic oscillator. The prefactors haven't been checked against measurements, and an error of 0.1 eV in a barrier changes a rate 49-fold at 25 °C and 5.6-fold at 400 °C.", "hopping, in the easiest direction": {"prefactor": "2.2e12, 2.2e12, 2.2e12, 2.2e12 (from vibrations of 2.1, 2.1 and 2.8 THz at the site, and 1.7 and 3.1 THz across the saddle)", "r²SCAN+rVV10": "4.3e6, 6.1e7, 1.2e9, 6.6e9", "PBEsol": "2.4e6, 3.8e7, 8.9e8, 5.1e9", "RPBE": "4.0e8, 2.3e9, 1.6e10, 4.9e10", "fastest_over_slowest": "1.6e2, 59, 18, 9.6"}, "exchange with a surface atom": {"prefactor": "2.2e12, 2.2e12, 2.2e12, 2.2e12 (assumed to be that for hopping in the easiest direction, so these rates may be tenfold off or more)", "r²SCAN+rVV10": "1.8e2, 1.9e4, 3.9e6, 7.5e7", "PBEsol": "4.5e1, 6.3e3, 1.8e6, 4.1e7", "RPBE": "1.2e5, 3.4e6, 1.6e8, 1.3e9", "fastest_over_slowest": "2.6e3, 5.3e2, 88, 33"}}, "routes_in_r²SCAN+rVV10": {"barrier for hopping, in the easiest direction": "Routes of this height span the whole plane. On the corrected potential one of them has 1 move, of 2.9 Å, and advances by (-2.9, 0.0) Å.", "barrier for exchange with a surface atom": "On the corrected potential the Ag atom that is pushed out ends 4.1 Å from where the adatom was."}, "sites_and_saddles_in_r²SCAN+rVV10": {"lowest site": {"place": "a fourfold hollow", "nearest_neighbours_A": "4 Ag at 2.82", "height_over_the_clean_slab's_outermost_atom_A": 1.91, "most_displaced_atom_of_the_slab": "Ag, by 0.06 Å", "adatom's_Bader_charge_e": 0.34, "adatom's_Hirshfeld_moment_muB": 0.0, "change_in_the_work_function_eV": -0.04, "atoms_around_the_adatom_A": "In 0.00 0.00 0.00; Ag -1.48 1.48 -1.89; Ag -1.48 -1.48 -1.89; Ag 1.48 -1.48 -1.89; Ag 1.48 1.48 -1.89; Ag 0.00 0.00 -3.92"}, "saddle of the hop": {"energy_over_the_lowest_site_eV": 0.338, "place": "a bridge", "nearest_neighbours_A": "2 Ag at 2.74", "height_over_the_clean_slab's_outermost_atom_A": 2.24, "most_displaced_atom_of_the_slab": "Ag, by 0.08 Å", "adatom's_Bader_charge_e": 0.37, "adatom's_Hirshfeld_moment_muB": 0.0, "change_in_the_work_function_eV": -0.17, "adatom's_rough_share_of_the_motion_along_the_path": 0.97, "atoms_around_the_adatom_A": "In 0.00 0.00 0.00; Ag 0.00 1.50 -2.29; Ag 0.00 -1.50 -2.29; Ag -2.86 1.44 -2.22; Ag 2.86 1.44 -2.22; Ag 2.86 -1.44 -2.22; Ag -2.86 -1.44 -2.22"}, "saddle of the exchange": {"energy_over_the_lowest_site_eV": 0.598, "nearest_neighbours_A": "1 Ag at 2.67, 1 Ag at 2.71, 1 Ag at 2.72, 1 Ag at 2.95", "height_over_the_clean_slab's_outermost_atom_A": 1.42, "most_displaced_atom_of_the_slab": "Ag, by 1.70 Å, with its neighbours 2 Ag at 2.64, 1 In at 2.67, 1 Ag at 2.90, 1 Ag at 3.06 Å", "adatom's_Bader_charge_e": 0.37, "adatom's_Hirshfeld_moment_muB": 0.0, "change_in_the_work_function_eV": 0.0, "adatom's_rough_share_of_the_motion_along_the_path": 0.29, "atoms_around_the_adatom_A": "In 0.00 0.00 0.00; Ag -1.88 -1.88 -0.30; Ag 2.03 -1.09 -1.44; Ag -1.09 2.03 -1.44; Ag 1.84 1.85 -1.38; Ag 0.41 0.41 -3.38"}, "end of the exchange": {"nearest_neighbours_A": "1 Ag at 2.74, 2 Ag at 2.85, 1 Ag at 2.93, 2 Ag at 2.99, 2 Ag at 3.02, 1 Ag at 3.10", "height_over_the_clean_slab's_outermost_atom_A": 0.2, "most_displaced_atom_of_the_slab": "Ag, by 2.78 Å, with its neighbours 1 In at 2.74, 1 Ag at 2.75, 2 Ag at 2.76 Å", "place": "in the place of the atom that it pushed out", "adatom's_Bader_charge_e": 0.39, "adatom's_Hirshfeld_moment_muB": 0.0, "change_in_the_work_function_eV": -0.11, "atoms_around_the_adatom_A": "In 0.00 0.00 0.00; Ag -1.56 -1.56 1.63; Ag -0.08 2.84 -0.20; Ag 2.84 -0.08 -0.20; Ag 1.36 1.36 -2.21; Ag -1.52 1.34 -2.20; Ag 1.34 -1.52 -2.20; Ag -0.06 -3.01 -0.18; Ag -3.01 -0.06 -0.18; Ag -1.53 -1.53 -2.23; Ag 2.81 2.81 -0.21; Ag -2.97 2.80 -0.21; Ag 2.80 -2.97 -0.21"}}, "clean_surface": {"work_function_eV": {"r²SCAN+rVV10": 4.29, "PBEsol": 4.39, "RPBE": 4.06}, "top_layer's_d_band_centre_from_the_Fermi_level_eV": {"r²SCAN+rVV10": {"Ag": -4.38}}}, "free_atom": {"moment_muB": {"r²SCAN+rVV10": 1.0, "PBEsol": 1.0, "RPBE": 1.0}}, "run_times": ["r²SCAN+rVV10 relaxation of a bulk metal in the DFT code (1 atoms): 8 s on 8 vCPUs (AMD EPYC).", "r²SCAN+rVV10 relaxation of a clean slab (80 atoms): 456 s on 16 vCPUs (AMD EPYC).", "search for sites and paths on the learned potential PET-MAD-S v1.6.0 (81 atoms): 129 s on 8 vCPUs (AMD EPYC).", "r²SCAN+rVV10 single points that steer the search in the DFT code, 3 runs (81 atoms): 11 to 26 s each on one H100.", "search for sites and paths on the learned potential PET-MAD-S v1.6.0, corrected to the DFT points so far, 2 runs (81 atoms): 197 to 388 s each on 8 vCPUs (AMD EPYC, Intel Xeon).", "r²SCAN+rVV10 points that settle a minimum, and its search for lower states, in the DFT code, 2 runs (81 atoms): 43 to 58 s each on one H100.", "r²SCAN+rVV10 points that settle a saddle, and its search for lower states, in the DFT code, 2 runs (81 atoms): 44 s each on one H100.", "r²SCAN+rVV10 single point of a clean slab, with the search for lower states, in the DFT code (80 atoms): 440 s on 16 vCPUs (AMD EPYC).", "r²SCAN+rVV10 states of a free atom in the DFT code (1 atoms): 169 s on 8 vCPUs (AMD EPYC).", "r²SCAN+rVV10 single points for the adatom's vibrations in the DFT code, 2 runs (81 atoms): 25 to 29 s each on one H100.", "PBEsol relaxation of a bulk metal in the DFT code (1 atoms): 8 s on 8 vCPUs (AMD EPYC).", "PBEsol relaxation of a clean slab, 2 runs (80 atoms): 26 to 237 s each on 16 vCPUs (AMD EPYC).", "PBEsol single point of a clean slab, with the search for lower states, in the DFT code (80 atoms): 247 s on 16 vCPUs (AMD EPYC).", "PBEsol states of a free atom in the DFT code (1 atoms): 49 s on 8 vCPUs (AMD EPYC).", "PBEsol points that settle a minimum, and its search for lower states, in the DFT code (81 atoms): 32 s on one H100.", "PBEsol points that settle a saddle, and its search for lower states, in the DFT code, 2 runs (81 atoms): 29 to 65 s each on one H100.", "RPBE relaxation of a bulk metal in the DFT code (1 atoms): 8 s on 8 vCPUs (AMD EPYC).", "RPBE relaxation of a clean slab, 2 runs (80 atoms): 24 to 261 s each on 16 vCPUs (AMD EPYC).", "RPBE single point of a clean slab, with the search for lower states, in the DFT code (80 atoms): 280 s on 16 vCPUs (AMD EPYC).", "RPBE states of a free atom in the DFT code (1 atoms): 86 s on 8 vCPUs (AMD EPYC).", "RPBE points that settle a minimum, and its search for lower states, in the DFT code (81 atoms): 32 s on one H100.", "RPBE points that settle a saddle, and its search for lower states, in the DFT code, 2 runs (81 atoms): 35 to 36 s each on one H100."]}